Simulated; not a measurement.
{"material": "Im-3m Fe(100) on Fm-3m TiC(100)", "family": "joints between two conductors", "design": {"substrate": "TiC", "film": "Fe", "fit": 1}, "method": "One abrupt interface between two stoichiometric slabs in vacuum, at 0 K, with the film strained to the substrate. Indices are on the axes of each space group's standard setting. Each crystal was relaxed beforehand in r²SCAN+rVV10 in VASP. The learned potential PET-MAD ranked its faces and endings, and with D3 chose the arrangement, and but for magnetic metals and some other magnets set the film's thinning and inner displacements and each slab's far face, which DFT holds as they are. r²SCAN+rVV10 in our DFT code (PAW, 480 eV, dipole correction) relaxed up to 6 Å on each side of the interface, and the same atoms of each slab alone, for up to three pairs of endings. The values are those of the pair with the highest work of separation less the cost of its two cuts, which is the potential's less what the bare slabs gain in DFT.", "check_against_measurements": {"summary": "The works were compared with published values for 30 pairs. The 6 pairs of solid elements, whose values rest on estimated surface energies, were 0.27 J/m² off (root mean square), but the 24 of a metal on a carbide, nitride or boride, mostly measured as liquid drops and then raised by 28% (the median by which the solid metals' calculated surface energies exceed their liquids' measured surface tensions), were 1.3 J/m² too high on average, and their differences hardly beat predicting none (1.15 against 1.26 J/m²). The work functions of 41 faces, nearly all of elements, were 0.31 eV off, and 0.11 eV too low on average. Works between other compounds, and the distance, are unchecked. About a fifth of the library was added after this comparison: most of its magnets, ordered alloys and semimetals, every crystal of over 24 atoms, and those with Pr, Nd or a noble gas.", "properties": {"work of separation": {"bar": "missed, with an error in a change of 1.18 J/m², against a bar of 0.45 and 1.44 for predicting no change", "least_change_taken_as_resolved": "1.45 J/m²"}, "contact potential": {"bar": "missed, with an error in a change of 0.41 eV, against a bar of 0.30 and 0.82 for predicting no change", "least_change_taken_as_resolved": "0.45 eV"}}}, "warnings": ["Nothing tests how far the two crystals would react in time, or whether this interface could be grown. Other faces, endings or oxygen contents can give very different values."], "substrate": {"formula": "TiC", "space_group": "Fm-3m", "lattice_lengths_A": [4.326, 4.326, 4.326], "face": "(100)", "cells_in_the_ending": 1, "outer_planes_before_relaxing": "TiC, TiC at 2.2 Å", "on_the_relaxed_bare_face": "each element's outermost atom lies at a depth of 0.0 Å for C and 0.1 Å for Ti", "bare_work_function_eV": 4.61}, "film": {"formula": "Fe", "space_group": "Im-3m", "lattice_lengths_A": [2.855, 2.855, 2.855], "face": "(100)", "cells_in_the_ending": 1, "outer_planes_before_relaxing": "Fe, Fe at 1.4 Å, Fe at 2.9 Å", "note": "The lattice lengths are the unstrained crystal's, and the bare levels the strained film's.", "bare_work_function_eV": 4.03}, "fit": "5 cells of Fe(100) on 4 of TiC(100), with [012] along [011], in 37.4 Å² and 93 atoms; the film is strained by −4.2% and −4.2% in the plane and +4.6% along its normal", "values": {"work_of_separation_J_per_m2": 3.14, "shortest_distance_across_A": 2.01, "contact_potential_eV": -0.58}, "standard_errors": {}, "definitions": {"work_of_separation_J_per_m2": "The energy to part the interface into two relaxed slabs, with the film still strained.", "shortest_distance_across_A": "The shortest distance between an atom of the substrate and one of the film.", "contact_potential_eV": "The film's work function less the substrate's, on the bare faces that join."}, "search": ["the learned potential PET-MAD, with D3's dispersion, relaxed 32 placings, and has a work of separation of 5.33 J/m² for this one", "TiC ends, before relaxing and in one cell of its face, in TiC, TiC at 2.2 Å", "the potential has no spin, and was given Cr in place of Fe", "in the search, ferromagnetic Fe kept its bulk's structure throughout"], "other_endings": [], "bonding": "shortest distance across 2.01 Å (Fe–C, the film's atom first); contacts within 1.17 times their covalent radii and 0.7 Å of both atoms' shortest: Fe–C 24.0 per nm² at 2.01–2.24 Å, Fe–Ti 21.4 per nm² at 2.46–2.79 Å", "structure": {"cell_A": [[6.118, 0.0, 0.0], [0.0, 6.118, 0.0], [0.0, 0.0, 38.4]], "symbols": "Ti C Ti C Ti C Ti C Ti C Ti C Ti C Ti C Ti C Ti C Ti C Ti C Ti C Ti C Ti C Ti C Ti C Ti C Ti C Ti C Ti C Ti C Ti C Ti C Fe Fe Fe Fe Fe Fe Fe Fe Fe Fe Fe Fe Fe Fe Fe Fe Fe Fe Fe Fe Fe Fe Fe Fe Fe Fe Fe Fe Fe Fe Fe Fe Fe Fe Fe Fe Fe Fe Fe Fe Fe Fe Fe Fe Fe", "substrate_atoms": 48, "positions_from_the_learned_potential_A": [[1.53, 1.53, 6.93], [6.12, 0.0, 6.82], [6.12, 0.0, 9.01], [1.53, 1.53, 9.0], [1.53, 1.53, 11.16], [6.12, 6.12, 11.15], [6.11, 0.01, 13.3], [1.53, 1.53, 13.34], [1.53, 1.53, 15.46], [0.02, 6.11, 15.5], [0.04, 0.14, 17.55], [1.53, 1.53, 17.93], [1.53, 4.59, 6.93], [6.12, 3.06, 6.82], [6.12, 3.06, 9.01], [1.53, 4.59, 9.0], [1.53, 4.59, 11.16], [6.12, 3.06, 11.15], [6.11, 3.05, 13.3], [1.53, 4.59, 13.33], [1.53, 4.59, 15.35], [0.01, 3.08, 15.49], [5.98, 3.1, 17.55], [1.53, 4.59, 18.84], [4.59, 1.53, 6.93], [3.06, 0.0, 6.82], [3.06, 0.0, 9.01], [4.59, 1.53, 9.0], [4.59, 1.53, 11.16], [3.06, 6.12, 11.15], [3.07, 0.01, 13.3], [4.59, 1.53, 13.32], [4.59, 1.53, 15.46], [3.05, 6.1, 15.5], [3.2, 6.08, 17.55], [4.59, 1.53, 17.64], [4.59, 4.59, 6.93], [3.06, 3.06, 6.82], [3.06, 3.06, 9.01], [4.59, 4.59, 9.0], [4.59, 4.59, 11.16], [3.06, 3.06, 11.15], [3.07, 3.05, 13.3], [4.59, 4.59, 13.34], [4.59, 4.59, 15.45], [3.04, 3.06, 15.49], [3.02, 2.92, 17.55], [4.59, 4.59, 17.93], [3.37, 3.98, 31.58], [2.76, 2.14, 30.08], [3.37, 3.98, 28.59], [2.76, 2.14, 27.1], [3.37, 3.98, 25.6], [2.76, 2.14, 24.11], [3.37, 3.98, 22.62], [2.76, 2.14, 21.12], [3.37, 3.98, 19.63], [4.59, 1.53, 31.58], [3.98, 5.81, 30.08], [4.59, 1.53, 28.59], [3.98, 5.81, 27.1], [4.59, 1.53, 25.6], [3.98, 5.81, 24.11], [4.59, 1.53, 22.62], [3.98, 5.81, 21.12], [4.59, 1.53, 19.63], [0.92, 2.75, 31.58], [0.31, 0.92, 30.08], [0.92, 2.75, 28.59], [0.31, 0.92, 27.1], [0.92, 2.75, 25.6], [0.31, 0.92, 24.11], [0.92, 2.75, 22.62], [0.31, 0.92, 21.12], [0.92, 2.75, 19.63], [2.14, 0.31, 31.58], [1.53, 4.59, 30.08], [2.14, 0.31, 28.59], [1.53, 4.59, 27.1], [2.14, 0.31, 25.6], [1.53, 4.59, 24.11], [2.14, 0.31, 22.62], [1.53, 4.59, 21.12], [2.14, 0.31, 19.63], [5.81, 5.2, 31.58], [5.2, 3.37, 30.08], [5.81, 5.2, 28.59], [5.2, 3.37, 27.1], [5.81, 5.2, 25.6], [5.2, 3.37, 24.11], [5.81, 5.2, 22.62], [5.2, 3.37, 21.12], [5.81, 5.2, 19.63]], "relaxed_positions_A": [[1.53, 1.53, 6.93], [6.12, 0.0, 6.82], [6.12, 0.0, 9.01], [1.53, 1.53, 9.0], [1.53, 1.53, 11.16], [6.12, 6.12, 11.15], [6.11, 0.01, 13.3], [1.53, 1.53, 13.33], [1.53, 1.53, 15.44], [0.02, 6.11, 15.49], [0.01, 0.08, 17.56], [1.53, 1.53, 17.84], [1.53, 4.59, 6.93], [6.12, 3.06, 6.82], [6.12, 3.06, 9.01], [1.53, 4.59, 9.0], [1.53, 4.59, 11.16], [6.12, 3.06, 11.15], [6.11, 3.05, 13.3], [1.53, 4.59, 13.33], [1.53, 4.59, 15.36], [0.01, 3.08, 15.49], [6.04, 3.07, 17.56], [1.53, 4.59, 18.44], [4.59, 1.53, 6.93], [3.06, 0.0, 6.82], [3.06, 0.0, 9.01], [4.59, 1.53, 9.0], [4.59, 1.53, 11.16], [3.06, 6.12, 11.15], [3.07, 0.01, 13.3], [4.59, 1.53, 13.32], [4.59, 1.53, 15.44], [3.05, 6.1, 15.49], [3.14, 6.11, 17.56], [4.59, 1.53, 17.61], [4.59, 4.59, 6.93], [3.06, 3.06, 6.82], [3.06, 3.06, 9.01], [4.59, 4.59, 9.0], [4.59, 4.59, 11.16], [3.06, 3.06, 11.15], [3.07, 3.05, 13.3], [4.59, 4.59, 13.33], [4.59, 4.59, 15.44], [3.04, 3.07, 15.49], [3.05, 2.98, 17.56], [4.59, 4.59, 17.84], [3.36, 3.98, 31.76], [2.75, 2.14, 30.26], [3.36, 3.98, 28.77], [2.75, 2.14, 27.28], [3.36, 3.98, 25.79], [2.76, 2.15, 24.28], [3.38, 4.0, 22.76], [2.81, 2.18, 21.23], [3.4, 4.27, 19.63], [4.59, 1.53, 31.76], [3.98, 5.81, 30.26], [4.59, 1.53, 28.77], [3.98, 5.81, 27.28], [4.59, 1.53, 25.79], [3.97, 5.82, 24.28], [4.59, 1.53, 22.78], [3.94, 5.88, 21.23], [4.59, 1.53, 19.63], [0.92, 2.75, 31.76], [0.31, 0.92, 30.26], [0.92, 2.75, 28.77], [0.31, 0.92, 27.28], [0.92, 2.75, 25.79], [0.3, 0.91, 24.28], [0.94, 2.74, 22.76], [0.24, 0.88, 21.23], [1.21, 2.72, 19.63], [2.14, 0.31, 31.76], [1.53, 4.59, 30.26], [2.14, 0.31, 28.77], [1.53, 4.59, 27.28], [2.14, 0.31, 25.79], [1.53, 4.59, 24.27], [2.12, 0.32, 22.76], [1.53, 4.59, 21.25], [1.85, 0.34, 19.63], [5.81, 5.2, 31.76], [5.2, 3.37, 30.26], [5.81, 5.2, 28.77], [5.2, 3.37, 27.28], [5.81, 5.2, 25.79], [5.2, 3.36, 24.28], [5.8, 5.18, 22.76], [5.23, 3.3, 21.23], [5.78, 4.91, 19.63]], "largest_force_eV_per_A": 0.054}, "run_times": ["structure search with the learned potential PET-MAD and D3 (93 atoms): 103 s on 16 vCPUs (AMD EPYC).", "r²SCAN+rVV10 relaxation of a slab in our DFT code, 3 runs (45 to 93 atoms): 59 to 1,494 s each on 16 vCPUs (AMD EPYC, Intel Xeon).", "r²SCAN+rVV10 single point of a slab in our DFT code (93 atoms): 3,366 s on 16 vCPUs (AMD EPYC).", "r²SCAN+rVV10 single point of a slab in our DFT code, 2 runs (45 to 48 atoms): 45 to 128 s each on 16 vCPUs (AMD EPYC)."]}